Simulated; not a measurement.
{"formula": "Cu3GaAl2Se6", "space_group": "C2", "property": "spin–orbit splittings at the band edges", "method": {"name": "r²SCAN with spin–orbit coupling", "program": "dft", "known_error": "In our tests on 11 semiconductors with no atom heavier than tellurium, r²SCAN's split-off energies were typically 5% under the measured ones (in Carrier and Wei, arXiv:cond-mat/0403409), while its gaps are usually too narrow, and its spin splittings have had only one test against measurement (Sakano et al., arXiv:1205.3005)."}, "notes": ["The bands, and so the gap, were made self-consistent with spin–orbit coupling, with no atom moved.", "The remaining notes are on the crystal's structure and ground state.", "r²SCAN puts Cu's and Ag's filled d levels too high, so such a compound's gap is typically 0.6 to 1.1 eV too narrow, and can close."], "caution": "Some of these results are doubtful; see the notes after them.", "structure": {"cell": {"a": 7.919, "b": 11.061, "c": 12.521, "beta": 108.43}, "sites": [["Cu", "2a", 0, 0, 0], ["Cu", "2b", 0, 0.2517, 0.5], ["Cu", "4c", 0.1665, 0.5008, 0.3336], ["Cu", "4c", 0.1666, 0.75, 0.8328], ["Ga", "4c", 0.1668, 0.2505, 0.8337], ["Al", "2a", 0, 0.5005, 0], ["Al", "2b", 0, 0.7507, 0.5], ["Al", "4c", 0.1669, 1.0006, 0.3334], ["Se", "4c", 0.0822, 0.6245, 0.1665], ["Se", "4c", 0.0814, 0.8758, 0.6656], ["Se", "4c", 0.0834, 0.3765, 0.6662], ["Se", "4c", 0.0845, 0.1244, 0.1669], ["Se", "4c", 0.25, 0.3762, 0.0013], ["Se", "4c", 0.2495, 0.626, 0.5011]], "relaxed_in": "r²SCAN", "starting_structure": "a guess, made by putting other elements into another crystal's structure, and relaxing or resizing it with learned potentials"}, "values": {"r²SCAN_gap_without_the_coupling_eV": 1.12, "r²SCAN_gap_with_the_coupling_eV": 1.1, "valence_top_at": "Γ", "conduction_bottom_at": "Γ", "valence_spin_splitting_meV": 4, "valence_spin_splitting_coefficient_α_eV_Å": 0.15, "conduction_spin_splitting_meV": 0, "conduction_spin_splitting_coefficient_α_eV_Å": "under 0.05"}, "ground_state": {"method": "r²SCAN", "program": "dft", "energy_above_hull_meV_per_atom": 1, "magnetic_order": "none"}, "notes_on_the_results": {"notes": ["r²SCAN's gap with the coupling, 1.10 eV, is well under HSE06's with spin–orbit coupling, 1.90, which can make the spin splittings many times too large.", "Without the coupling, the valence edge at Γ has three levels within 131 meV. With it, the second pair of levels there lies 106 meV lower than the first, and the third 195 meV lower. The closest fit to one threefold level has a split-off energy of 110 meV. That doesn't count as a value, since without the coupling another level lies only 167 meV beyond them, and may be among those pairs.", "Without the coupling, the conduction edge isn't a threefold level that lies clear of the other bands, so it gets no split-off energy.", "Spins at the valence edge: the band's two branches lie 4.1 meV apart. The edge lies 0.014 Å⁻¹ from Γ, where time reversal makes them meet, and under 1 meV higher than the band there. Near Γ they part by 2αk, with a linear coefficient α of 0.15 eV Å across [0 1 0] and next to nothing along it. The spins turn the opposite way to k as k goes round the point, in Dresselhaus's pattern. Their component along any one axis makes up at most 55% of their squared length, with each direction of k weighted by its splitting squared. Rashba's pattern makes up 0% of the spins' squared length, with the same weights.", "Spins at the conduction edge: the band's two branches lie within 1 meV of each other. Near Γ they have no splitting that is linear in k, or one with a coefficient under 0.05 eV Å. The fit gives about 0.037, which is too small to be resolved here."]}, "run_times": {"this_property": ["r²SCAN+SOC single point with band energies (24 atoms, 24 k-points, with a search for the band edges over many further k-points): 4.0 min on 16 vCPUs (AMD EPYC)."]}}